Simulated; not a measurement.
{"formula": "FeGa3", "space_group": "P4_2/mnm", "property": "effective masses", "method": {"name": "r²SCAN without spin–orbit coupling or phonons, as the bare bands' conductivity masses, averaged over each edge's carriers at 300 K", "program": "The DFT code and BoltzTraP2 26.3.1", "known_error": "We have no test on the edges of a gap that may lie between d levels, whose masses depend strongly on the functional."}, "notes": ["A carrier's mass is the harmonic mean over directions.", "The distance to the next band is the least at one k-point, among the states within 0.1 eV of the edge.", "Coordinates of k are in the reciprocal axes of the conventional cell.", "The remaining notes are on the crystal's structure and ground state.", "In an intermetallic compound, boride, carbide or silicide of a transition metal, the gap in r²SCAN can be too wide as well as too narrow."], "values": {"electron_mass_mₑ": 1.4, "electron_masses_by_direction_mₑ": {"in the ab plane": 1.7, "along c": 0.99}, "electron_density_of_states_mass_mₑ": 1.9, "effective_density_of_conduction_states_at_300_K_per_cm3": 6.4e+19, "conduction_bottom_at": "near k = (0, 0, 0.39)", "distance_to_the_next_conduction_band_eV": 0.0, "hole_mass_mₑ": 1.6, "hole_masses_by_direction_mₑ": {"in the ab plane": 2.7, "along c": 0.94}, "hole_density_of_states_mass_mₑ": 4.2, "effective_density_of_valence_states_at_300_K_per_cm3": 2.2e+20, "valence_top_at": "near k = (0.42, 0.42, 0.5)", "distance_to_the_next_valence_band_eV": 0.0}, "structure": {"cell": {"a": 6.185, "c": 6.495}, "sites": [["Fe", "4f", 0.157, 0.157, 0], ["Ga", "4c", 0, 0.5, 0], ["Ga", "8j", 0.3447, 0.3447, 0.2637]], "relaxed_in": "r²SCAN", "starting_structure": "a measured one from the Crystallography Open Database"}, "ground_state": {"method": "r²SCAN", "program": "dft", "energy_above_hull_meV_per_atom": 0, "magnetic_order": "none"}, "notes_on_the_results": {"notes": ["The valence band comes within 0.02 eV of its top at A too."]}, "run_times": {"this_property": ["r²SCAN single point with band energies, 2 runs (16 atoms, 5×5×5 k-mesh): 9 s (bands at 2 k-points) and 20 s (bands at 30 k-points) on 4 vCPUs (AMD EPYC).", "r²SCAN single point with band energies, 5 runs (16 atoms, 5×5×5 k-mesh): from 19 s (bands at 251 k-points) to 30 s (bands at 320 k-points) on 16 vCPUs, summing to 2.0 min.", "BoltzTraP2, band interpolation and Boltzmann transport (16 atoms, 10 bands, 594 irreducible k-points): 13 s on 4 vCPUs (AMD EPYC).", "Together these used 35 vCPU-minutes."]}}